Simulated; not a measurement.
{"formula": "PrRhIn", "space_group": "P-62m", "property": "plasma frequency and Fermi velocity", "method": {"name": "r²SCAN", "program": "Our DFT code and BoltzTraP2 26.3.1", "known_error": "In our tests on 28 metals, its plasma frequencies missed the measured ones by 13% in the median and were mostly too high, most of all in the magnets Fe and FeSn, at 1.7 and 2.6 times the measured."}, "notes": ["BoltzTraP2 interpolated the bands from 561 irreducible k-points. The sums over the Fermi surface are at 300 K, without spin–orbit coupling. The plasma frequency is Drude's, unscreened. All electrons are taken to have one mean free path λ, which isn't calculated. Correlations that make electrons heavier are left out.", "The remaining notes are on the crystal's structure and ground state.", "A real form can lie above another if it is made at high pressure or temperature. DFT can also misrank two forms, as r²SCAN puts rutile above anatase, and hcp Co above bcc.", "Pr is calculated as trivalent, with its 4f electrons held in the core, so their moment and levels are left out. Its PAW file is pslibrary's, regenerated with an added f projector that was set by agreement with VASP."], "caution": "The crystal's structure or ground state is in some doubt; see the notes after the results.", "structure": {"cell": {"a": 7.628, "c": 4.064}, "sites": [["Pr", "3f", 0.4117, 0, 0], ["Rh", "1a", 0, 0, 0], ["Rh", "2d", "1/3", "2/3", 0.5], ["In", "3g", 0.7517, 0, 0.5]], "relaxed_in": "r²SCAN", "starting_structure": "a calculated one from the Materials Project"}, "values": {"plasma_frequency_eV": 3.33, "rms_fermi_velocity_1e5_m_per_s": 3.65, "resistivity_times_mean_free_path_1e-16_ohm_m2": 17.6, "lowest_plasma_frequency_eV": 2.81, "highest_plasma_frequency_eV": 4.18, "resistivity_times_mean_free_path_along_best_axis_1e-16_ohm_m2": 11.4, "resistivity_times_mean_free_path_along_worst_axis_1e-16_ohm_m2": 24.1}, "ground_state": {"method": "r²SCAN", "program": "our DFT code", "energy_above_hull_meV_per_atom": 7, "magnetic_order_without_4f_moments": "none"}, "notes_on_the_results": {"notes": ["The plasma frequency is 2.81 eV in the ab plane and 4.18 along c, with a root mean square of 3.33. On their own k-mesh, these sums have 0.72 states per eV and atom at the Fermi level.", "The resistivity times λ is 24.1 × 10⁻¹⁶ Ω m² in the ab plane and 11.4 along c, with a harmonic mean of 17.6.", "The remaining notes are on the crystal's structure and ground state.", "The crystal lies 7 meV per atom above another structure of this formula, one built by analogy with a form of PrRhAl, in space group Pnma."]}, "run_times": {"this_property": ["Our DFT code, r²SCAN single point with band energies (9 atoms, 250 k-points, bands at 49 k-points): 25 s on 4 vCPUs (AMD EPYC).", "Our DFT code, r²SCAN single point with band energies, 6 runs (9 atoms, 250 k-points): from 13 s (bands at 108 k-points) to 28 s (bands at 561 k-points) on 16 vCPUs (AMD EPYC), summing to 2.1 min.", "BoltzTraP2, band interpolation and Boltzmann transport, 4 runs (9 atoms, 7 bands): from 4 s (108 irreducible k-points) to 6 s (561 irreducible k-points) on 4 vCPUs (AMD EPYC), summing to 19 s.", "Together these used 36 vCPU-minutes."]}}